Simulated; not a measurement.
{"formula": "La2Cu3AgSn4", "space_group": "P-4m2", "property": "Bader charges", "method": {"name": "r²SCAN, with Bader's analysis of the density", "program": "our DFT code", "known_error": "In our tests on over 100 crystals, our DFT code's and VASP's mean charges of an element differed by 0.01 e in the median, and by about 0.3 e at most, in perchlorates, where our DFT code's match a calculation with all the electrons."}, "notes": ["Sites are numbered by element in the order of the structure's list, and are given only where an element's atoms differ by 0.05 e or more.", "A Bader charge is not an oxidation state: in a salt it's usually smaller, and in an alloy it also counts how the atoms share the space.", "Our own script averages the atoms' charges, and gives any maximum of the density on a bond between two like atoms of a non-metal or metalloid to those atoms.", "Electrons between the atoms, as in an electride, count as an atom's unless the density has a maximum there.", "The values leave out spin–orbit coupling."], "values": {"mean_charges_e": {"La": 1.52, "Cu": -0.42, "Ag": -0.54, "Sn": -0.31}, "charges_of_unlike_sites_e": {"Cu1": -0.29, "Cu2": -0.48, "Sn1": -0.24, "Sn2": -0.24, "Sn3": -0.39}, "mean_basin_volumes_Å3": {"La": 23.8, "Cu": 17.3, "Ag": 21.4, "Sn": 25.3}}, "structure": {"cell": {"a": 4.545, "c": 10.755}, "sites": [["La", "2g", 0, 0.5, 0.2472], ["Cu", "1a", 0, 0, 0], ["Cu", "2g", 0, 0.5, 0.6279], ["Ag", "1b", 0.5, 0.5, 0], ["Sn", "1c", 0.5, 0.5, 0.5], ["Sn", "1d", 0, 0, 0.5], ["Sn", "2g", 0, 0.5, 0.8642]], "relaxed_in": "r²SCAN", "starting_structure": "a calculated one from the Alexandria database"}, "ground_state": {"method": "r²SCAN", "program": "our DFT code", "energy_above_hull_meV_per_atom": 10, "magnetic_order": "none"}, "run_times": {"this_property": ["Our DFT code, r²SCAN single point with Bader charges (10 atoms, 384 k-points): 46 s on 4 vCPUs (AMD EPYC)."]}}